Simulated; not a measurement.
{"formula": "Ag2NiTeO6", "space_group": "P-1", "property": "band gap and magnetic moments under pressure", "method": {"name": "r²SCAN+U (U = 2.4 eV on Ni), from cells of slightly less and more volume with the shape and atoms relaxed, at 0 K", "program": "dft", "known_error": "In our tests of r²SCAN on nine mostly stiff crystals without moments, the gap's dE/d ln V was on average 1.0 eV from the measured one and its dE/dP 7 meV per GPa, though a soft crystal's error per GPa can be many times that, and those tests say nothing of a magnet's slopes."}, "notes": ["The slopes leave out spin–orbit coupling, which can change them.", "The remaining notes are on the crystal's structure and ground state.", "r²SCAN+U can choose the wrong magnetic order, or give one to a crystal that really has none."], "caution": "Some of these results are doubtful; see the notes after them.", "values": {"gap_slope_with_pressure_meV_per_GPa": -4.0, "gap_slope_with_log_volume_eV": 0.34, "least_direct_gap_slope_with_log_volume_eV": null, "log_moment_slope_with_log_volume": 0.14, "hydrostatic_bulk_modulus_GPa": 86.0}, "structure": {"cell": {"a": 5.605, "b": 5.709, "c": 7.485, "alpha": 92.42, "beta": 90.2, "gamma": 93}, "sites": [["Ag", "2i", 0.2446, 0.1531, 0.0424], ["Ag", "2i", 0.2458, 0.168, 0.5408], ["Ni", "2i", 0.2641, 0.6997, 0.2477], ["Te", "2i", 0.2474, 0.7191, 0.749], ["O", "2i", 0.0478, 0.1123, 0.2899], ["O", "2i", 0.0689, 0.4324, 0.7006], ["O", "2i", 0.163, 0.7506, 0.9974], ["O", "2i", 0.3329, 0.7744, 0.5049], ["O", "2i", 0.4136, 0.0487, 0.7902], ["O", "2i", 0.463, 0.4231, 0.1997]], "relaxed_in": "r²SCAN+U (U = 2.4 eV on Ni)", "starting_structure": "a calculated one from the Open Quantum Materials Database"}, "ground_state": {"method": "r²SCAN+U", "program": "dft", "energy_above_hull_meV_per_atom": 105, "band_gap_eV": 0.24, "band_gap_with_spin_orbit_eV": 0.24, "magnetic_order": "ferrimagnetic"}, "notes_on_the_results": {"notes": ["With 1% less and more volume (steps of 0.01 in ln V), and the shape and atoms relaxed, in the same magnetic order, the pressure changes by +0.93 and −0.79 GPa, which is a bulk modulus of 86.0 GPa. Each 1% of volume changes a by 0.34%, b by 0.82% and c by −0.14%, and the angles too.", "The r²SCAN+U gap changes by −3 meV when squeezed and by +4 meV when stretched, so dE/d ln V is 0.34 eV and dE/dP is −4.0 meV per GPa.", "The least direct gap changes by −13 meV when squeezed and by +8 meV when stretched. Those make no single slope. The squeezed side alone gives a dE/d ln V of 1.26 eV and the stretched side 0.82, and neither counts as a result.", "The integral of the spin density's size, which is 0.38 μB per atom, changes by −0.15% when squeezed and by +0.13% when stretched, so d ln m/d ln V is 0.14.", "A slope of under 1 eV in the volume is within the method's error, so even its sign is unsure.", "The remaining notes are on the crystal's structure and ground state.", "The crystal's relaxation began in space group R-3 with 10 atoms in the primitive cell, and didn't keep that symmetry.", "The crystal has moments on Ag, which has no U, and in our tests on such compounds so narrow a gap in r²SCAN+U was typically a seventh of HSE06's."]}, "run_times": {"this_property": ["r²SCAN+U relaxation in a fixed cell, 11 runs (40 atoms, 84 k-points, spin-polarised): from 3.2 min (3 steps) to 6.9 min (6 steps) on 16 vCPUs (AMD EPYC), summing to 55 min.", "r²SCAN+U single point, 3 runs (20 atoms, 168 k-points, spin-polarised): 29 to 33 s each on 16 vCPUs (AMD EPYC), summing to 94 s.", "r²SCAN+U single point with band energies, 3 runs (20 atoms, 168 k-points, spin-polarised): from 58 s (bands at 278 k-points) to 69 s (bands at 298 k-points) on 16 vCPUs (AMD EPYC), summing to 3.2 min.", "Together these used 16 vCPU-hours."]}}